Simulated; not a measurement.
{"formula": "RuRhInSn", "space_group": "Pmmm", "property": "band gap", "method": {"name": "HSE06, without phonons or spin–orbit coupling", "program": "dft", "known_error": "In our tests HSE06 closed several narrow gaps, of up to 0.3 eV, and an optical one of 0.75 eV. A zero can also be false where the real crystal has a lower symmetry."}, "structure": {"cell": {"a": 3.241, "b": 4.485, "c": 4.537}, "sites": [["Ru", "1a", 0, 0, 0], ["Rh", "1g", 0, 0.5, 0.5], ["In", "1d", 0.5, 0, 0.5], ["Sn", "1f", 0.5, 0.5, 0]], "relaxed_in": "r²SCAN", "starting_structure": "a calculated one from the Alexandria database"}, "values": {"band_gap_eV": 0.0, "band_gap_with_spin_orbit_eV": null}, "ground_state": {"method": "r²SCAN", "program": "dft", "energy_above_hull_meV_per_atom": 84, "band_gap_eV": 0.0, "band_gap_with_spin_orbit_eV": 0.0, "magnetic_order": "none"}, "notes_on_the_results": {"notes": ["HSE06 with spin–orbit coupling wasn't run, since so plain a metal would have no gap with it either."]}, "run_times": {"this_property": ["HSE06 single point with band energies (4 atoms, 250 k-points, bands at 10 k-points): 12 s on 16 vCPUs (AMD EPYC)."]}}